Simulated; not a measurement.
{"defect": "interstitial O", "place": "5.4 Å into the amorphous Al₂O₃ from interface 1, amorphous InGa₃Zn₂O₈ under amorphous Al₂O₃", "stack": "amorphous Al₂O₃ on amorphous InGa₃Zn₂O₈", "series": ["interstitial O in a stack of amorphous Al₂O₃ on amorphous InGa₃Zn₂O₈, by its depth at interface 1, amorphous InGa₃Zn₂O₈ under amorphous Al₂O₃"], "model": "The clean cell has 270 atoms and is 11.0 × 11.0 Å in the plane. It repeats 14 Å of amorphous InGa₃Zn₂O₈ and 11 Å of amorphous Al₂O₃, with no vacuum. The periodic stack has 14 Å of amorphous InGa₃Zn₂O₈ and 11 Å of amorphous Al₂O₃, with two abrupt interfaces and no hydrogen. Both glasses were melted and quenched together, with walls to keep their cations from mixing, on the learned potential NEP89, and then annealed on the learned potential PET-MAD, while a restraint kept the layers from polarising along the normal. This one was chosen from 8 that r²SCAN relaxed, by their energies, gaps, built-in fields and odd coordinations. It was quenched as InGaZnO₄, and Ga then replaced half of the In, evenly in depth and on the sites with fewer neighbours. r²SCAN aged it by keeping whichever of 1022 local disturbances lowered it, and relaxed its atoms and its period at a fixed area. The glass rearranged on that replacement, with atoms moving by up to 2.2 Å, so a site may have other neighbours than in the InGaZnO₄ stack. It is one model of many possible local structures.", "method": "Plane-wave PAW DFT in our DFT code, with waves that fade out about a cutoff of 510 eV and end at 561, the one k-point (¼, ¼, ¼) and 0.01 eV of Gaussian smearing. The meta-GGA r²SCAN and the screened hybrid HSE06 each relaxed all the atoms, at a fixed lattice. The learned potential PET-MAD, which knows no charge, relaxed 76 starts near this site and proposed 30 forms. Rough neutral single points, and then the relaxed states' orbitals, suggested which charges could be stable with the Fermi level between about 0.1 and 4.5 eV on HSE06's scale below. No charge past ±4 was tried, nor past ±2 in a cell that differs from the clean one only by an O atom or an added H. r²SCAN relaxed the likeliest forms, and some that were built by rule, with the charge +2, +1, 0, −1 or −2. In each charge that it held, it also relaxed any new form among the lowest two that another learned potential found from those forms and 32 or more distortions. That search had two rounds, whose starts and forms are counted together, repeats included. The second had more and other distortions, and handed up to twice as many forms to r²SCAN. HSE06 relaxed the lowest of them and further starts, with the charge +1, 0, −1 or −2. Each charge's lowest state was then solved again, in every functional, with a free spin and a search for lower electronic states. A charge counts only if it stays at the defect. Its periodic images are removed by this study's own solution of Komsa and Pasquarello's model, with a Gaussian charge and a fitted dipole between layers of calculated permittivity, lined up at the far atoms. As a check, HSE06 relaxed each state again in a cell of twice the area, without that search. A layer's band edges are calculated apart, in the same functional on a k-mesh, and lined up by the potential at its inner atoms. They are the bulk material's, and lack a thin layer's confinement, though a monolayer's are those of the lone sheet. A crystal's have r²SCAN's shift from spin–orbit coupling, which nothing else has, and a glass's lie in the tails of its bands. No energy has vibrations or temperature.", "known_errors": "Against 10 measured levels of dangling bonds at Si and SiC under SiO₂, HSE06 was 0.58 eV off on average (28% of the gap). That failed our check, as it did no better between like cases than predicting no change. On Si its +1/0 levels were on average 0.31 eV too low (28%), and its 0/−1 levels 0.13 eV too high (12%). On SiC those of a C adatom over a second-layer C, which may not be the measured centre, were 2.01 eV too high (62%). Against 46 measured levels of main-group defects in bulk crystals, placed in the middle of such stacks' channels, HSE06 gave a value for 43, and was 0.13 eV off on average (7% of the gap). That missed our marks, but beat predicting no change between like cases. Against 24 measured levels of transition metals placed likewise, HSE06 was 0.18 eV off on average (13% of the gap). That passed our check. Against 9 measured levels in insulators, which are less surely assigned, HSE06 gave a value for 7, and was 0.54 eV off on average (8% of the insulator's calculated gap), mostly too low. That missed our marks, but beat predicting no change between like cases. Against 36 measured valence offsets at insulators, HSE06 was 0.73 eV off on average (36% of their size), mostly too low. That missed our marks, but beat predicting no change between like cases. HSE06's isotropic hyperfine couplings were a median of 22% from 9 measured ones. That missed our marks, but beat predicting no change between like cases. A 4×4 k-mesh moved r²SCAN's formation energies of seven defects by up to 0.03 eV (about 1%) in a stack on Si that is 12 Å wide, and a Si vacancy's by 0.18 eV (about 5%) in one of 11 Å. The search for forms had one round unless the method says two, and it can miss a lower one, above all in a glass. After one round, a harder search put some charge over 0.1 eV lower in r²SCAN in 18 of 70 random defects, by 0.55 eV on average (19% of those formation energies) and up to 1.3. After two, a third round did so in 8 of 50 others, by 0.47 eV on average (23% of those formation energies) and up to 1.0. A state with fewer than two unpaired electrons had our DFT code's light search for lower electronic states, and its standard one lowered none of 180 such states. In 139 defects, VASP's r²SCAN levels on the same structures differed by 0.02 eV on average (0.8% of the first layer's HSE06 gap).", "notes": ["The defect may have further levels in its own layer's wider gap, since a charge whose orbital lies in the bands of amorphous InGa₃Zn₂O₈ can't be kept on it here.", "In HSE06 the valence band of amorphous Al₂O₃ reaches into the gap of amorphous InGa₃Zn₂O₈, to 0.36 eV, so a level or a Fermi level under that lies in that band."], "conventions": "Edges, levels and orbitals count from each functional's own valence edge of amorphous InGa₃Zn₂O₈, where that layer comes nearest to the defect. A formation energy has the Fermi level there, and exchanges atoms with O₂ molecules. Atoms keep their numbers in the clean stack. The near atoms' places count from the defect's centre, with z across the layers. Each is at its periodic image nearest that, so a bond may cross the cell's edge. An IAO charge is an atom's charge in our DFT code's intrinsic atomic orbitals. A distortion includes any shift of whole layers against each other, which so small a cell can exaggerate.", "band_edges_eV": {"HSE06": {"amorphous InGa₃Zn₂O₈": {"valence": 0.0, "conduction": 2.86}, "amorphous Al₂O₃": {"valence": 0.36, "conduction": 5.79}}, "HISS": {"amorphous InGa₃Zn₂O₈": {"valence": 0.0, "conduction": 3.81}, "amorphous Al₂O₃": {"valence": 0.3, "conduction": 6.8}}, "TASK": {"amorphous InGa₃Zn₂O₈": {"valence": 0.0, "conduction": 2.71}, "amorphous Al₂O₃": {"valence": 0.24, "conduction": 6.36}}, "r²SCAN": {"amorphous InGa₃Zn₂O₈": {"valence": 0.0, "conduction": 1.71}, "amorphous Al₂O₃": {"valence": 0.3, "conduction": 4.68}}}, "lowest held charges as the Fermi level rises through the gap of amorphous InGa₃Zn₂O₈": {"HSE06": ["0", "−2"], "HISS": ["0", "−2"], "TASK": ["0", "−2"], "r²SCAN": ["0", "−2"]}, "charge_transition_levels": [{"charges": "0/−1", "eV": {"HSE06": 2.67, "HISS": 3.32, "TASK": 1.32, "r²SCAN": 1.52}, "against amorphous InGa₃Zn₂O₈": {"in the gap": ["HSE06", "HISS", "TASK", "r²SCAN"]}, "in_HSE06": {"both_charges_can_be_the_lowest": false, "mass_weighted_distortion_angstrom_root_u": 7.2, "note": "The two charges differ in their bonds, so the distortion and any relaxation energy include that rebonding, which may have a barrier.", "from the edges of amorphous InGa₃Zn₂O₈, eV": {"over_valence": 2.67, "under_conduction": 0.19}, "from the edges of amorphous Al₂O₃, eV": {"over_valence": 2.31, "under_conduction": 3.13}, "eV in a cell of twice the area": 2.57}}, {"charges": "0/−2", "eV": {"HSE06": 1.98, "HISS": 2.49, "TASK": 0.81, "r²SCAN": 1.01}, "against amorphous InGa₃Zn₂O₈": {"in the gap": ["HSE06", "HISS", "TASK", "r²SCAN"]}, "in_HSE06": {"both_charges_can_be_the_lowest": true, "note": "The two charges differ in their bonds, so the distortion and any relaxation energy include that rebonding, which may have a barrier.", "from the edges of amorphous InGa₃Zn₂O₈, eV": {"over_valence": 1.98, "under_conduction": 0.88}, "from the edges of amorphous Al₂O₃, eV": {"over_valence": 1.62, "under_conduction": 3.82}, "eV in a cell of twice the area": 2.03}}, {"charges": "−1/−2", "eV": {"HSE06": 1.28, "HISS": 1.66, "TASK": 0.29, "r²SCAN": 0.5}, "against amorphous InGa₃Zn₂O₈": {"in the gap": ["HSE06", "HISS", "TASK", "r²SCAN"]}, "in_HSE06": {"both_charges_can_be_the_lowest": false, "mass_weighted_distortion_angstrom_root_u": 10.0, "note": "The two charges differ in their bonds, so the distortion and any relaxation energy include that rebonding, which may have a barrier.", "from the edges of amorphous InGa₃Zn₂O₈, eV": {"over_valence": 1.28, "under_conduction": 1.58}, "from the edges of amorphous Al₂O₃, eV": {"over_valence": 0.93, "under_conduction": 4.51}, "at the fixed atoms of charge −1": {"relaxation_energy_eV": 2.46}, "eV in a cell of twice the area": 1.49}}], "U = E(q+1) + E(q−1) − 2E(q), in eV, by q": {"−1": {"HSE06": -1.38, "HISS": -1.66, "TASK": -1.03, "r²SCAN": -1.02}}, "charge_states": [{"charge": "0", "formation_energy_eV": {"HSE06": 0.96, "HISS": 0.83, "r²SCAN": 0.84}, "in_HSE06": {"net_spin_moment_mu_B": 0, "atoms": [{"atom": "O271", "bonds_angstrom": {"O71": 1.454, "Al145": 1.796}, "bond_angles_degrees": [106.0], "iao_charge": -0.46}, {"atom": "O71", "bonds_angstrom": {"O271": 1.454, "Al161": 1.823, "Al159": 1.858}, "bond_angles_degrees": [81.7, 125.3, 133.2], "iao_charge": -0.46, "iao_charge_in_the_clean_stack": -0.89}, {"atom": "Al145", "bonds_angstrom": {"O137": 1.781, "O271": 1.796, "O219": 1.83, "O211": 1.884, "O199": 1.897}, "iao_charge": 1.32, "iao_charge_in_the_clean_stack": 1.32}, {"atom": "Al187", "bonds_angstrom": {"O251": 1.757, "O92": 1.764, "O99": 1.779, "O97": 1.924}, "bond_angles_degrees": [85.9, 90.8, 115.4, 115.9, 117.4, 122.4], "iao_charge": 1.31, "iao_charge_in_the_clean_stack": 1.3}, {"atom": "O249", "bonds_angstrom": {"Al185": 1.813, "Al158": 1.828, "Al159": 1.902}, "bond_angles_degrees": [104.3, 111.2, 117.3], "iao_charge": -0.89, "iao_charge_in_the_clean_stack": -0.86}], "new_bonds_angstrom": {"O71–O271": 1.45, "O97–Al187": 1.92, "Al145–O271": 1.8}, "broken_bonds_angstrom": {"O71–Al145": 2.6, "Al187–O249": 2.71}, "largest_move_of_a_host_atom_angstrom": {"within 5 Å": 0.71, "beyond": 0.64}, "localised_orbitals": [{"eV": 0.14, "spin": "both", "filling": 1.0, "share_on_the_near_atoms": 0.74, "largest_shares": {"O271": 0.33, "O71": 0.29}}], "included_correction_for_periodic_images_eV": 0.0, "near_atoms_angstrom": {"O271": [0.0, 0.0, 0.0], "O71": [0.97, -0.1, 1.08], "Al145": [-0.59, -1.67, -0.29], "Al161": [0.6, 1.68, 1.23], "O79": [1.91, 1.77, -0.27], "O137": [-1.42, -1.34, -1.83], "O255": [-1.19, 1.48, 2.03], "O219": [0.03, -2.53, 1.2], "Al154": [1.59, 1.27, -1.94], "O199": [0.88, -2.56, -1.09], "Al159": [1.06, -1.49, 2.31], "O215": [0.1, 0.99, -2.89], "O211": [-2.31, -2.21, 0.26], "Al164": [-0.93, -0.44, -3.22], "O205": [2.41, -0.25, -2.37], "O217": [0.36, 3.37, 0.75], "Al183": [2.31, -1.92, -1.89], "O251": [2.73, -0.73, 2.72], "O249": [1.34, -3.03, 3.39], "Al185": [-0.28, -3.33, 4.17], "Al187": [3.17, -1.28, 4.33], "Al158": [1.96, -4.54, 2.57], "O97": [3.67, 0.55, 4.67], "O92": [1.9, -1.18, 5.55], "O99": [4.41, -2.53, 4.61]}}, "change of HSE06's formation energy in a cell of twice the area, eV": -0.04, "higher_forms_without_the_electronic_search": {"r²SCAN": [{"eV_higher": 0.03, "net_spin_moment_mu_B": 0, "new_bonds_angstrom": {"O71–Al154": 1.95, "O71–O271": 1.48, "O97–Al187": 1.93, "Al159–O271": 1.93, "Al161–O271": 1.84, "Al165–O269": 2.24}, "broken_bonds_angstrom": {"O71–Al159": 3.05, "O71–Al161": 2.47, "O98–Al154": 2.56, "Al154–O210": 2.57, "Al187–O249": 2.69}}, {"eV_higher": 0.24, "net_spin_moment_mu_B": 0, "new_bonds_angstrom": {"Al159–O271": 1.78, "O251–O271": 1.48}, "broken_bonds_angstrom": {"Al159–O251": 2.55}}, {"eV_higher": 0.74, "net_spin_moment_mu_B": 0, "new_bonds_angstrom": {"O71–Al154": 1.98, "O71–O271": 1.51, "O97–Al187": 1.89, "Al145–O271": 1.81, "Al161–O271": 1.95}, "broken_bonds_angstrom": {"O71–Al145": 2.69, "O71–Al159": 4.23, "Al187–O249": 2.75}}, {"eV_higher": 0.8, "net_spin_moment_mu_B": 0, "new_bonds_angstrom": {"Ga3–O103": 2.28, "O97–Al187": 1.94, "Al145–O271": 2.06, "Al154–O271": 1.81, "Al190–O211": 1.92, "O215–O271": 1.51}, "broken_bonds_angstrom": {"Al145–O211": 3.03, "Al187–O249": 2.7}}, {"eV_higher": 0.84, "net_spin_moment_mu_B": 0, "new_bonds_angstrom": {"O71–O219": 1.46, "O97–Al187": 1.86, "Al145–O271": 1.82, "Al154–O271": 1.84, "Al161–O271": 1.87, "Al165–O269": 2.15}, "broken_bonds_angstrom": {"O71–Al161": 3.34, "O98–Al154": 2.45, "Al145–O219": 2.41, "Al154–O210": 2.76, "Al159–O219": 2.58, "Al162–O269": 2.58, "Al187–O249": 3.01}}, {"eV_higher": 0.87, "net_spin_moment_mu_B": 0, "new_bonds_angstrom": {"O79–O271": 1.49, "Al154–O271": 1.86, "Al156–O271": 1.89}, "broken_bonds_angstrom": {"O79–Al156": 2.64}}, {"eV_higher": 0.95, "net_spin_moment_mu_B": 0, "new_bonds_angstrom": {"Al156–O271": 1.87, "Al165–O271": 1.86, "Al170–O222": 2.07, "O212–O271": 1.52}, "broken_bonds_angstrom": {"Al146–O213": 2.47, "Al156–O212": 2.46, "Al165–O222": 3.1}}, {"eV_higher": 1.38, "net_spin_moment_mu_B": 0, "new_bonds_angstrom": {"O79–O271": 1.46, "O97–Al187": 1.96, "Al161–O271": 1.83}, "broken_bonds_angstrom": {"O79–Al161": 2.69, "Al187–O249": 2.54}}]}}, {"charge": "−1", "formation_energy_eV": {"HSE06": 3.63, "HISS": 4.15, "r²SCAN": 2.35}, "in_HSE06": {"net_spin_moment_mu_B": 1, "atoms": [{"atom": "O271", "bonds_angstrom": {"Al145": 1.87, "Al154": 1.877}, "bond_angles_degrees": [124.2], "iao_charge": -0.53}, {"atom": "Al145", "bonds_angstrom": {"O199": 1.835, "O137": 1.844, "O219": 1.851, "O271": 1.87, "O71": 1.873}, "iao_charge": 1.34, "iao_charge_in_the_clean_stack": 1.32}, {"atom": "O211", "bonds_angstrom": {"Al141": 1.796, "Al184": 1.882, "Al190": 1.935}, "bond_angles_degrees": [93.2, 100.1, 121.7], "iao_charge": -0.9, "iao_charge_in_the_clean_stack": -0.89}, {"atom": "Al187", "bonds_angstrom": {"O251": 1.757, "O92": 1.767, "O99": 1.774, "O97": 1.916}, "bond_angles_degrees": [86.9, 90.8, 114.9, 115.8, 117.6, 122.3], "iao_charge": 1.31, "iao_charge_in_the_clean_stack": 1.3}, {"atom": "O249", "bonds_angstrom": {"Al185": 1.809, "Al158": 1.831, "Al159": 1.893}, "bond_angles_degrees": [106.2, 112.2, 119.7], "iao_charge": -0.89, "iao_charge_in_the_clean_stack": -0.86}], "new_bonds_angstrom": {"O97–Al187": 1.92, "Al145–O271": 1.87, "Al154–O271": 1.88, "Al190–O211": 1.93}, "broken_bonds_angstrom": {"Al145–O211": 2.91, "Al187–O249": 2.78}, "largest_move_of_a_host_atom_angstrom": {"within 5 Å": 0.6, "beyond": 0.63}, "hirshfeld_spins": {"O271": 0.69, "O71": 0.15}, "hyperfine_couplings_MHz": [{"atom": "O271", "isotope": "O-17", "isotropic": -46.0, "principal_values": [-290.2, 75.1, 77.0]}, {"atom": "O71", "isotope": "O-17", "isotropic": -66.5, "principal_values": [-121.2, -39.2, -39.1]}, {"atom": "O215", "isotope": "O-17", "isotropic": -23.6, "principal_values": [-58.5, -6.3, -6.1]}, {"atom": "Al159", "isotope": "Al-27", "isotropic": 26.1, "principal_values": [22.4, 22.5, 33.5]}], "localised_orbitals": [{"eV": 3.48, "spin": "down", "filling": 0.0, "share_on_the_near_atoms": 0.94, "largest_shares": {"O271": 0.65, "O71": 0.14}}], "included_correction_for_periodic_images_eV": 0.09, "near_atoms_angstrom": {"O271": [-0.03, 0.53, -0.84], "O71": [0.71, -0.22, 1.02], "Al145": [-0.16, -1.25, -0.29], "Al161": [0.59, 1.58, 1.17], "O137": [-1.4, -1.39, -1.65], "Al154": [1.41, 1.22, -1.83], "O79": [1.98, 1.78, -0.21], "O219": [-0.15, -2.51, 1.07], "O255": [-1.23, 1.45, 2.02], "O199": [0.98, -2.44, -1.09], "Al159": [1.02, -1.45, 2.28], "O215": [0.12, 0.92, -3.12], "Al164": [-0.99, -0.5, -3.13], "O205": [2.39, -0.21, -2.37], "O217": [0.33, 3.32, 0.75], "O211": [-2.8, -2.2, 0.48], "Al183": [2.38, -1.88, -1.96], "O251": [2.72, -0.75, 2.71], "Al184": [-3.07, -2.12, -1.38], "Al141": [-1.89, -3.54, 1.24], "O249": [1.27, -3.03, 3.29], "Al185": [-0.3, -3.36, 4.12], "Al190": [-4.52, -2.92, 1.03], "Al187": [3.18, -1.29, 4.32], "Al158": [1.95, -4.53, 2.48], "O92": [1.89, -1.21, 5.52], "O97": [3.66, 0.53, 4.67], "O99": [4.41, -2.53, 4.59]}}, "change of HSE06's formation energy in a cell of twice the area, eV": -0.13, "higher_forms_without_the_electronic_search": {"r²SCAN": [{"eV_higher": 0.33, "net_spin_moment_mu_B": 1, "new_bonds_angstrom": {"O97–Al187": 1.89, "Al145–O271": 1.87, "Al154–O271": 1.8, "Al161–O271": 1.91, "Al170–O222": 2.08, "Al190–O211": 1.91}, "broken_bonds_angstrom": {"Al145–O211": 3.03, "Al154–O210": 2.67, "Al165–O222": 2.82, "Al187–O249": 3.06}}]}}, {"charge": "−2", "formation_energy_eV": {"HSE06": 4.92, "HISS": 5.8, "r²SCAN": 2.85}, "in_HSE06": {"net_spin_moment_mu_B": 0, "atoms": [{"atom": "O271", "bonds_angstrom": {"Al145": 1.793, "Al154": 1.82, "Al161": 1.898}, "bond_angles_degrees": [98.4, 111.8, 112.9], "iao_charge": -0.9}, {"atom": "Ga32", "bonds_angstrom": {"O257": 1.859, "O256": 1.864, "O209": 1.875, "O80": 1.895}, "bond_angles_degrees": [80.1, 97.6, 101.2, 116.5, 118.0, 138.6], "iao_charge": 1.13, "iao_charge_in_the_clean_stack": 1.13}, {"atom": "O135", "bonds_angstrom": {"Al181": 1.759, "Ga5": 1.972, "Ga34": 2.151}, "bond_angles_degrees": [92.0, 127.9, 133.6], "iao_charge": -0.85, "iao_charge_in_the_clean_stack": -0.84}, {"atom": "Zn46", "bonds_angstrom": {"O92": 1.938, "O65": 1.962, "O114": 1.974}, "bond_angles_degrees": [109.7, 117.6, 132.6], "iao_charge": 1.54, "iao_charge_in_the_clean_stack": 1.54}, {"atom": "O77", "bonds_angstrom": {"Ga15": 1.833, "Ga28": 1.943, "In22": 2.18}, "bond_angles_degrees": [112.7, 115.4, 117.1], "iao_charge": -0.83, "iao_charge_in_the_clean_stack": -0.87}, {"atom": "O71", "bonds_angstrom": {"Al159": 1.809, "Al165": 1.829, "Al161": 1.946}, "bond_angles_degrees": [89.3, 98.5, 127.1], "iao_charge": -0.91, "iao_charge_in_the_clean_stack": -0.89}, {"atom": "Al145", "bonds_angstrom": {"O219": 1.771, "O271": 1.793, "O137": 1.836, "O199": 1.861}, "bond_angles_degrees": [89.1, 91.6, 91.6, 121.6, 126.6, 131.9], "iao_charge": 1.33, "iao_charge_in_the_clean_stack": 1.32}, {"atom": "O97", "bonds_angstrom": {"Al170": 1.779, "Al187": 1.816, "Ga9": 1.863}, "bond_angles_degrees": [106.5, 122.2, 124.6], "iao_charge": -0.86, "iao_charge_in_the_clean_stack": -0.85}], "new_bonds_angstrom": {"Ga34–O135": 2.15, "O71–Al165": 1.83, "O97–Al187": 1.82, "Al145–O271": 1.79, "Al154–O271": 1.82, "Al161–O271": 1.9, "Al170–O222": 1.97, "Al190–O211": 1.91}, "broken_bonds_angstrom": {"Ga32–O135": 2.56, "Zn46–O77": 2.5, "O71–Al145": 2.33, "O97–Al165": 3.08, "Al145–O211": 2.92, "Al150–O219": 2.54, "Al154–O210": 2.7, "Al165–O222": 3.4, "Al187–O249": 3.16}, "largest_move_of_a_host_atom_angstrom": {"within 5 Å": 1.09, "beyond": 0.84}, "localised_orbitals": [{"eV": 0.49, "spin": "both", "filling": 1.0, "share_on_the_near_atoms": 0.74, "largest_shares": {"O271": 0.39, "O71": 0.23}}], "included_correction_for_periodic_images_eV": 0.19, "near_atoms_angstrom": {"O271": [-0.19, 0.58, -0.55], "Al145": [-0.22, -1.2, -0.31], "O71": [1.34, -0.22, 1.11], "Al161": [0.42, 1.49, 1.0], "Al154": [1.11, 1.12, -1.71], "O219": [-0.3, -2.19, 1.15], "O137": [-1.41, -1.42, -1.69], "O79": [1.99, 1.8, -0.31], "O255": [-1.23, 1.39, 1.99], "O199": [0.95, -2.44, -1.05], "Al159": [1.05, -1.55, 2.3], "O215": [0.04, 0.87, -3.13], "O205": [2.3, -0.14, -2.31], "O217": [0.26, 3.28, 0.64], "Al164": [-1.06, -0.54, -3.17], "Al165": [2.73, 0.6, 1.96], "Al183": [2.35, -1.84, -1.93], "O211": [-2.85, -2.22, 0.45], "Al187": [3.32, -1.2, 4.45], "O92": [1.91, -1.29, 5.52], "O97": [3.72, 0.52, 4.88], "Ga9": [2.68, 0.95, 6.36], "Al170": [5.28, 1.31, 4.55], "Ga5": [-0.15, 2.07, 6.87], "Zn46": [1.58, -2.92, 6.51], "Al181": [1.02, 4.98, 5.68], "O257": [-2.01, 2.31, 7.02], "O209": [-2.75, 4.88, 5.29], "O135": [0.14, 4.02, 6.87], "O114": [2.15, -4.79, 6.25], "Ga32": [-2.41, 4.13, 6.98], "O65": [0.58, -2.76, 8.2], "Ga28": [3.9, -4.96, 6.96], "O77": [3.32, -3.57, 8.19], "O80": [-4.22, 4.65, 7.21], "Ga34": [-0.06, 4.13, 9.01], "O256": [-1.78, 4.67, 8.65], "In22": [1.62, -4.1, 9.45], "Ga15": [4.62, -2.66, 9.1]}}, "change of HSE06's formation energy in a cell of twice the area, eV": 0.07, "higher_forms_without_the_electronic_search": {"HSE06": [{"eV_higher": 0.11, "net_spin_moment_mu_B": 0, "new_bonds_angstrom": {"Ga3–O103": 2.29, "Zn46–O136": 2.28, "O71–Al165": 1.77, "O97–Al187": 1.82, "Al145–O271": 1.81, "Al154–O271": 1.79, "Al161–O271": 1.96, "Al170–O222": 1.9}, "broken_bonds_angstrom": {"Zn46–O77": 2.55, "O71–Al145": 2.89, "O97–Al165": 2.97, "O98–Al154": 2.69, "Al146–O213": 2.68, "Al154–O210": 2.97, "Al165–O222": 3.3, "Al170–O252": 2.34, "Al187–O249": 3.12}}], "r²SCAN": [{"eV_higher": 0.12, "net_spin_moment_mu_B": 0, "new_bonds_angstrom": {"O71–Al165": 1.78, "O97–Al187": 1.82, "Al145–O271": 1.81, "Al154–O271": 1.79, "Al161–O271": 1.96, "Al170–O222": 1.92}, "broken_bonds_angstrom": {"Zn46–O77": 2.5, "O71–Al145": 2.89, "O97–Al165": 2.97, "O98–Al154": 2.67, "Al146–O213": 2.62, "Al154–O210": 2.96, "Al165–O222": 3.29, "Al170–O252": 2.29, "Al187–O249": 3.12}}, {"eV_higher": 0.66, "net_spin_moment_mu_B": 0, "new_bonds_angstrom": {"Ga34–O135": 2.23, "O97–Al187": 1.89, "Al145–O271": 1.86, "Al154–O271": 1.8, "Al161–O271": 1.93, "Al170–O222": 2.08, "Al190–O211": 1.91}, "broken_bonds_angstrom": {"Zn46–O77": 2.46, "Al145–O211": 3.0, "Al154–O210": 2.66, "Al165–O222": 2.81, "Al187–O249": 2.95}}, {"eV_higher": 1.73, "net_spin_moment_mu_B": 0, "new_bonds_angstrom": {"Ga34–O135": 2.14, "Al159–O271": 1.74, "Al165–O269": 2.19, "Al167–O271": 1.69}, "broken_bonds_angstrom": {"Ga32–O135": 2.52, "Al162–O269": 2.71, "Al167–O213": 3.45}}]}}], "to_add_to_HSE06's_formation_energies_eV": {"with O from amorphous Al₂O₃ that is in equilibrium with the element Al": 5.0}, "charges_tried_and_not_held": {"HSE06": {"+1": "the charge or a change of bonds went elsewhere in the stack"}, "r²SCAN": {"+2": "a hole lay in the stack's own filled states, wholly or in part", "+1": "the charge or a change of bonds went elsewhere in the stack"}}, "agreement_of_the_functionals": {"formation_energies_of_one_sign": "3 of 3"}, "run_times": ["r²SCAN relaxation in our DFT code, 26 runs (270 to 271 atoms): 85 to 2,424 s each on 16 vCPUs (AMD EPYC, AMD EPYC 9755, Intel Xeon, Intel Xeon 6975P-C).", "search of the defect's forms with the learned potential PET-MAD, 2 runs (271 atoms): 452 to 519 s each on 16 vCPUs (AMD EPYC).", "r²SCAN single point with a search for lower states in our DFT code, 4 runs (270 to 271 atoms): 137 to 361 s each on 16 vCPUs (AMD EPYC, Intel Xeon).", "r²SCAN rough single points on the proposed forms in our DFT code, 7 runs (271 atoms): 110 to 270 s each on 16 vCPUs (AMD EPYC, Intel Xeon).", "r²SCAN relaxation in our DFT code, 4 runs (271 atoms): 18 to 29 s each on one H100.", "relaxations with a learned potential, and not DFT, 6 runs (271 atoms): 11 to 18 s each on one shared H100.", "HSE06 relaxation in our DFT code, 2 runs (270 to 540 atoms): 25 to 29 s each on one H200.", "HSE06 single point with a search for lower states in our DFT code, 5 runs (270 to 271 atoms): 588 to 1,877 s each on 32 vCPUs (AMD EPYC).", "HSE06 relaxation in our DFT code, 4 runs (271 atoms): 404 to 690 s each on 16 vCPUs (AMD EPYC, Intel Xeon 6975P-C).", "HSE06 relaxation in our DFT code, 3 runs (271 atoms): 583 to 1,382 s each on 32 vCPUs (AMD EPYC).", "HISS single point with a search for lower states in our DFT code, 4 runs (270 to 271 atoms): 559 to 1,774 s each on 32 vCPUs (AMD EPYC, Intel Xeon).", "TASK single point with a search for lower states in our DFT code, 4 runs (270 to 271 atoms): 145 to 402 s each on 16 vCPUs (AMD EPYC, Intel Xeon, Intel Xeon 6975P-C).", "HSE06 relaxation in our DFT code, 3 runs (541 atoms): 48 to 106 s each on one H100."]}